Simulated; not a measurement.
{"formula": "YMnInSe3", "space_group": "Cmcm", "property": "refractive index and optical absorption", "method": {"name": "r²SCAN+rVV10 by independent particles, moved to HSE06's gap, without excitons, local fields, phonons or spin–orbit coupling", "program": "dft", "known_error": "We have no test on magnets, and in our tests on 54 other crystals with direct gaps over 1.2 eV, it missed the refractive index measured below the gap by 3% on average."}, "notes": ["In a magnet one shift for all transitions is crude, and those within an ion's own shell, which colour many such crystals, are missing.", "Spin–orbit coupling, which is left out, may change the gap and this spectrum.", "The onsets share the error of HSE06's gap. In our tests on eight chalcogenides of divalent manganese, HSE06 missed the measured gap by 0.3 eV on average, and was about 1 eV too narrow in the one oxide.", "The remaining notes are on the crystal's structure and ground state.", "Without a U, the gap in r²SCAN+rVV10 of a compound with moments on an open d shell can be several times too narrow.", "r²SCAN+rVV10 can choose the wrong magnetic order, or give one to a crystal that really has none."], "caution": "Some of these results are doubtful; see the notes after them.", "structure": {"cell": {"a": 4.108, "b": 14.077, "c": 10.986}, "sites": [["Y", "4a", 0, 0, 0], ["Mn", "4c", 0, 0.4548, 0.25], ["In", "4c", 0, 0.7464, 0.25], ["Se", "4c", 0, 0.063, 0.25], ["Se", "8f", 0, 0.3651, 0.0561]], "relaxed_in": "r²SCAN+rVV10", "starting_structure": "a calculated one from the Alexandria database"}, "values": {"refractive_index_at_long_wavelengths": 2.81, "electronic_permittivity": 7.92, "refractive_index_at_589_nm": 3.28, "refractive_index_at_589_nm_by_polarisation": {"along a": 3.29, "along b": 3.25, "along c": 3.31}, "birefringence_at_long_wavelengths": 0.062, "birefringence_at_589_nm": 0.06, "abbe_number": null, "onset_of_direct_absorption_at_1_per_μm_eV": 2.18, "onset_above_band_gap_eV": 0.19, "onset_of_direct_absorption_at_10_per_μm_eV": 2.66, "direct_absorption_at_589_nm_per_μm": 0.34, "efficiency_of_an_ideal_solar_cell_0.5_μm_thick_by_direct_absorption_percent": 17.9}, "ground_state": {"method": "r²SCAN+rVV10", "program": "dft", "energy_above_hull_meV_per_atom": 64, "magnetic_order": "antiferromagnetic"}, "notes_on_the_results": {"notes": ["Every transition is moved up by 0.47 eV, which makes the least direct gap 2.06 eV, as in HSE06. The band gap in HSE06 is 1.99 eV, and without phonons nothing is absorbed between the two.", "The transition across r²SCAN+rVV10's least direct gap is forbidden or nearly so: its Kane energy 2|p|²/m is under 0.01 eV. The first transition at that point whose mean Kane energy is 1 eV or more lies 1.12 eV higher.", "The polarisations' onsets lie close together: their spread, from where one reaches 1 per μm to where all do, is 0.07 eV.", "Up to 9 eV, the mean ε₂, smoothed, has peaks of 9.2 at 3.2 eV and 12 at 4.7 eV.", "Light of 589 nm lies above the direct gap, so the index there is the real part of a complex one, which we haven't tested and which can change fast with the wavelength. The mean index rises by 0.4230 from 656 to 486 nm, for an Abbe number of 5.4, which doesn't count, since the crystal absorbs at or near those wavelengths.", "Sunlight (AM1.5G) offers 14.9 mA/cm² above the band gap of 1.99 eV, of which a film 500 nm thick on a mirror, with no reflection at its front, absorbs 11.5 by direct transitions. With only the radiative loss of a perfect absorber with that gap, a film's efficiency would be 17.9%."]}, "run_times": {"this_property": ["HSE06 single point with band energies (24 atoms, 12 k-points, bands at 10 k-points, spin-polarised): 2.1 min on 32 vCPUs (AMD EPYC).", "r²SCAN+rVV10 single point with independent-particle optics, 2 runs (24 atoms, 72 k-points, spin-polarised): 89 s (1 k-point for the optics, 83 empty bands) and 43 min (154 empty bands) on 16 vCPUs (AMD EPYC).", "Together these used 13 vCPU-hours."]}}